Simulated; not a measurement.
{"material": "amorphous SiO₂/largely crystalline HfO₂ with an oxide layer of 50% Be and 50% V", "family": "dipole layers between amorphous silica and largely crystalline hafnia", "design": {"dopant": "V", "codopant": "Be", "share": 50}, "added_cations_1e14_per_cm2": {"Be": 3.63, "V": 3.63}, "method": "Learned potentials made this structure. NEP89 quenched the two films, and PET-MAD relaxed them, and then, with every mass set to 25 u, melted the middle of the stack at 5000 K, held it at 3200 K for 4.5 ps, cooled it to 1400 K in 9 ps and then to 100 K, and relaxed it. r²SCAN at 500 eV (PAW, Γ point, dipole correction) then relaxed it for up to 12 steps, towards 0.12 eV/Å. Atoms tagged 0 stayed where the potentials put them, and those tagged 2 moved as one body. The undoped stacks' and crystalline oxides' values were calculated beforehand in the DFT code, with the same PAW files. A threshold shift is the vacuum step of a blank, which is the same stack with a layer of HfO₂, less this stack's.", "check_against_measurements": "This method missed its check: for six elements, differences between mean shifts were 0.32 V off, where 0.25 was allowed and predicting no change gives 0.44. That supports a large change's direction, and not its size. The other quantities are unchecked. No measured shift was compared for Be. No measured shift was compared for V.", "limits": "There is no silicon channel, gate metal or fixed charge, and the layer was put at the interface by hand. The potentials have no explicit long-range electrostatics. PET-MAD's energies favour large dipoles more than r²SCAN's do, so it probably exaggerates differences between layers. The slab's free faces can set its gap. The melt's height is fixed by an assumed volume for each oxide, which the added thickness mostly repeats.", "note": "This is one small glass. Its step scatters from glass to glass by 0.6 to 1.2 V, depending on the layer, so only the mean of many is a prediction. A state's shares are as the DFT code divides it among the atoms, and another division would give other shares.", "zero_of_the_shifts": "The blank only adds HfO₂ to HfO₂, which should shift nothing, yet its vacuum step lies 0.26 ± 0.05 V from that of the stack with no layer, for an unknown cause. So the zero of these shifts is unsure by about that much, and those from the blank were mostly more negative than the measured ones.", "threshold_shift_of_all_cells_V": {"mean": 0.004, "standard_error": 0.084, "cells": 123, "mean_from_the_stack_with_no_layer": 0.261}, "r2SCAN": {"vacuum_step_hafnia_less_silica_eV": -0.323, "slab_gap_eV": 1.883, "highest_filled_state_shares": {"O": 0.96, "Si": 0.0, "Hf": 0.04, "V": 0.0, "Be": 0.0}, "lowest_empty_state_shares": {"O": 0.26, "Si": 0.0, "Hf": 0.02, "V": 0.71, "Be": 0.0}, "threshold_shift_V": -1.227, "largest_force_left_eV_per_angstrom": 0.111, "dopants": {"Be": {"effective_coordination_number": 3.42, "oxygen_bond_angstrom": 1.609, "share_of_its_oxygens_on_Si": 0.5, "share_of_its_oxygens_on_Hf": 0.58}, "V": {"effective_coordination_number": 3.84, "oxygen_bond_angstrom": 1.712, "share_of_its_oxygens_on_Si": 0.13, "share_of_its_oxygens_on_Hf": 0.6}}, "Si_O_Si_bridges": 44, "oxygens_on_one_Si": 8, "O_O_bonds": 0}, "structure_from_the_learned_potentials": {"cell_angstrom": [10.5, 10.5, 29.0], "elements": "O O Si O O O O O O O Si O O O Si Si O O Si Si O O Si Si O O Si O Si Si O Si Si Si Si Si O Si Si O Si O Si O O O O O Si O O O O O O Si O O O O O O O Si O O Si O O O O O Hf O O Hf O O O O O Hf Hf Hf O Hf O O O O Hf O O O Hf O O Hf Hf O O O O O O O Hf O O O Hf Hf Hf O O O O O O O O Hf O O O Hf Hf Hf O Hf O Hf O O Hf O O O O Hf Hf Hf O O O O O O V O O O V O Be V O Be Be O O O O V O Be", "tags": "0101110100101101000010010111110001110000000001010000111101111101111110002112122122111122222122111122112112122111211221212211211212222112112212211111111111111111111111", "positions_angstrom": [[8.918, 8.432, 8.523], [2.59, 0.764, 17.07], [9.775, 1.052, 7.289], [7.658, 9.994, 10.341], [9.804, 8.249, 10.956], [6.484, 0.796, 13.088], [4.837, 8.443, 8.121], [10.362, 5.877, 12.487], [6.283, 1.078, 8.737], [0.777, 1.049, 6.702], [7.054, 7.557, 12.382], [5.702, 6.305, 5.692], [2.188, 0.727, 10.754], [4.668, 6.546, 10.05], [7.134, 6.383, 6.565], [3.666, 0.124, 11.07], [3.78, 4.45, 5.438], [2.109, 9.531, 5.577], [1.842, 8.138, 6.418], [5.511, 2.351, 8.091], [8.571, 7.754, 13.196], [2.535, 3.349, 7.391], [4.111, 5.93, 6.088], [7.983, 3.636, 10.556], [6.579, 3.515, 7.868], [3.85, 10.286, 12.67], [0.667, 1.234, 10.098], [4.211, 4.907, 11.913], [10.052, 7.472, 12.37], [8.455, 8.592, 10.067], [4.159, 5.885, 7.712], [8.142, 3.76, 7.59], [2.794, 3.078, 8.96], [0.109, 1.444, 13.075], [3.415, 5.662, 10.694], [10.013, 4.334, 12.954], [8.94, 2.442, 6.99], [2.239, 0.499, 6.275], [9.228, 8.556, 6.932], [8.087, 7.658, 6.163], [5.133, 6.892, 8.555], [8.111, 5.044, 6.565], [3.501, 2.99, 6.127], [4.367, 2.756, 9.16], [4.866, 2.257, 6.617], [10.351, 1.1, 11.482], [2.849, 6.98, 5.769], [6.606, 4.425, 10.887], [3.508, 9.333, 8.45], [3.264, 0.193, 7.556], [6.653, 6.576, 8.107], [2.259, 8.384, 7.987], [7.413, 7.539, 10.798], [2.303, 6.672, 11.231], [1.243, 0.526, 13.878], [5.407, 10.146, 13.301], [0.204, 7.961, 6.475], [2.746, 4.523, 9.766], [7.607, 2.068, 10.665], [6.465, 6.152, 12.836], [6.031, 8.71, 12.831], [9.244, 1.081, 13.856], [8.663, 4.085, 9.101], [6.698, 0.806, 10.265], [3.602, 9.385, 10.048], [8.965, 3.913, 11.804], [5.781, 4.804, 12.232], [1.36, 2.498, 9.407], [0.548, 3.043, 13.037], [9.102, 10.183, 6.68], [2.8, 1.732, 5.344], [9.939, 0.973, 8.909], [10.248, 8.077, 23.229], [9.585, 4.429, 14.521], [10.04, 2.56, 19.076], [6.747, 2.83, 23.231], [1.291, 0.184, 19.867], [1.5, 4.123, 23.603], [3.247, 1.354, 21.842], [6.313, 8.203, 18.136], [10.246, 9.329, 21.645], [3.247, 2.828, 23.229], [6.264, 9.043, 16.303], [10.345, 9.17, 19.543], [8.538, 8.104, 19.347], [10.094, 4.424, 19.453], [8.498, 1.684, 23.656], [3.247, 6.605, 21.844], [6.748, 6.604, 21.843], [8.496, 9.373, 23.603], [8.498, 5.492, 22.131], [5.208, 0.751, 17.197], [10.248, 6.607, 21.84], [1.496, 1.682, 23.654], [2.994, 0.548, 15.13], [5.011, 5.26, 20.087], [3.367, 7.28, 13.551], [0.853, 1.383, 18.278], [3.248, 8.078, 23.231], [4.997, 1.682, 23.655], [10.384, 1.891, 16.33], [2.271, 9.131, 15.096], [10.247, 1.356, 21.843], [10.026, 9.126, 15.116], [1.23, 7.964, 18.867], [4.998, 6.932, 23.655], [1.465, 6.33, 17.812], [6.746, 9.328, 21.647], [10.246, 4.079, 21.649], [7.537, 10.356, 17.427], [7.983, 6.766, 17.885], [7.015, 9.584, 19.474], [6.749, 8.077, 23.23], [7.828, 7.647, 16.038], [5.152, 0.035, 19.902], [4.993, 4.123, 23.604], [8.494, 4.124, 23.605], [5.66, 3.246, 16.342], [6.748, 1.355, 21.844], [8.332, 5.102, 20.028], [8.5, 6.932, 23.656], [4.997, 0.242, 22.13], [7.272, 2.428, 18.35], [9.916, 6.08, 18.152], [3.247, 4.078, 21.646], [3.326, 4.274, 19.501], [6.55, 4.126, 19.468], [1.496, 0.243, 22.128], [4.589, 7.816, 16.042], [4.997, 5.493, 22.131], [4.997, 9.372, 23.604], [8.496, 0.243, 22.13], [6.747, 4.077, 21.648], [2.412, 2.492, 19.027], [3.965, 1.141, 18.748], [1.495, 9.373, 23.602], [10.242, 10.207, 17.769], [1.426, 5.175, 19.898], [3.248, 9.327, 21.646], [10.248, 2.828, 23.231], [9.182, 0.202, 16.107], [1.496, 5.493, 22.131], [1.496, 6.932, 23.656], [5.171, 0.737, 10.872], [7.643, 9.775, 14.862], [5.882, 3.722, 13.453], [7.639, 1.667, 15.599], [4.872, 2.85, 19.186], [3.147, 7.578, 15.183], [6.676, 5.362, 17.988], [4.066, 5.036, 15.054], [1.854, 6.731, 15.889], [6.58, 1.887, 16.937], [8.8, 4.066, 17.048], [0.856, 9.257, 14.286], [4.778, 3.64, 14.836], [8.611, 0.065, 20.056], [2.217, 7.379, 12.527], [7.683, 0.784, 14.028], [0.87, 8.183, 13.027], [3.591, 2.375, 14.637], [0.851, 4.333, 16.939], [3.205, 5.462, 18.004], [10.038, 3.677, 16.109], [4.902, 10.138, 14.877], [8.608, 8.446, 14.798]]}, "structure_after_r2SCAN": {"cell_angstrom": [10.5, 10.5, 29.0], "elements": "O O Si O O O O O O O Si O O O Si Si O O Si Si O O Si Si O O Si O Si Si O Si Si Si Si Si O Si Si O Si O Si O O O O O Si O O O O O O Si O O O O O O O Si O O Si O O O O O Hf O O Hf O O O O O Hf Hf Hf O Hf O O O O Hf O O O Hf O O Hf Hf O O O O O O O Hf O O O Hf Hf Hf O O O O O O O O Hf O O O Hf Hf Hf O Hf O Hf O O Hf O O O O Hf Hf Hf O O O O O O V O O O V O Be V O Be Be O O O O V O Be", "tags": "0101110100101101000010010111110001110000000001010000111101111101111110002112122122111122222122111122112112122111211221212211211212222112112212211111111111111111111111", "positions_angstrom": [[8.918, 8.432, 8.523], [2.476, 0.987, 16.919], [9.775, 1.052, 7.289], [7.641, 10.051, 10.338], [9.76, 8.341, 10.933], [6.418, 0.886, 12.931], [4.837, 8.443, 8.121], [10.273, 5.981, 12.456], [6.283, 1.078, 8.737], [0.777, 1.049, 6.702], [6.987, 7.639, 12.324], [5.702, 6.305, 5.692], [2.102, 0.645, 10.673], [4.638, 6.573, 10.045], [7.134, 6.383, 6.565], [3.596, 0.11, 11.021], [3.78, 4.45, 5.438], [2.109, 9.531, 5.577], [1.842, 8.138, 6.418], [5.511, 2.351, 8.091], [8.491, 7.861, 13.144], [2.535, 3.349, 7.391], [4.111, 5.93, 6.088], [7.927, 3.691, 10.541], [6.579, 3.515, 7.868], [3.767, 10.354, 12.623], [0.641, 1.262, 10.076], [4.163, 4.955, 11.9], [9.981, 7.574, 12.349], [8.418, 8.649, 10.044], [4.159, 5.885, 7.712], [8.142, 3.76, 7.59], [2.794, 3.078, 8.96], [0.036, 1.594, 13.044], [3.37, 5.694, 10.672], [9.899, 4.461, 12.951], [8.94, 2.442, 6.99], [2.239, 0.499, 6.275], [9.228, 8.556, 6.932], [8.087, 7.658, 6.163], [5.133, 6.892, 8.555], [8.111, 5.044, 6.565], [3.501, 2.99, 6.127], [4.367, 2.756, 9.16], [4.866, 2.257, 6.617], [10.324, 1.265, 11.452], [2.849, 6.98, 5.769], [6.552, 4.501, 10.826], [3.508, 9.333, 8.45], [3.264, 0.193, 7.556], [6.653, 6.576, 8.107], [2.259, 8.384, 7.987], [7.364, 7.595, 10.744], [2.229, 6.689, 11.172], [1.155, 0.659, 13.826], [5.348, 10.239, 13.207], [0.204, 7.961, 6.475], [2.747, 4.533, 9.744], [7.535, 2.131, 10.663], [6.406, 6.235, 12.782], [5.954, 8.793, 12.744], [9.147, 1.214, 13.762], [8.663, 4.085, 9.101], [6.652, 0.844, 10.288], [3.578, 9.339, 10.048], [8.873, 3.998, 11.807], [5.742, 4.876, 12.184], [1.363, 2.516, 9.408], [0.453, 3.195, 13.072], [9.102, 10.183, 6.68], [2.8, 1.732, 5.344], [9.939, 0.973, 8.909], [10.134, 8.347, 23.025], [9.42, 4.607, 14.498], [9.942, 2.761, 18.992], [6.633, 3.099, 23.027], [1.191, 0.417, 19.689], [1.386, 4.392, 23.399], [3.134, 1.624, 21.638], [6.204, 8.401, 18.028], [10.132, 9.598, 21.441], [3.134, 3.098, 23.025], [6.157, 9.198, 16.193], [10.236, 9.391, 19.367], [8.439, 8.346, 19.229], [9.962, 4.653, 19.207], [8.384, 1.953, 23.452], [3.134, 6.875, 21.64], [6.635, 6.874, 21.639], [8.382, 9.642, 23.399], [8.384, 5.762, 21.927], [5.081, 0.817, 17.092], [10.134, 6.876, 21.636], [1.382, 1.951, 23.45], [2.936, 0.681, 15.023], [4.908, 5.486, 19.88], [3.323, 7.442, 13.413], [0.737, 1.621, 18.136], [3.134, 8.348, 23.026], [4.883, 1.952, 23.451], [10.267, 2.101, 16.189], [2.221, 9.258, 15.003], [10.133, 1.625, 21.639], [9.942, 9.269, 15.01], [1.182, 8.239, 18.711], [4.884, 7.202, 23.451], [1.362, 6.593, 17.692], [6.633, 9.597, 21.443], [10.133, 4.349, 21.445], [7.412, 10.58, 17.257], [7.85, 6.963, 17.816], [6.899, 9.824, 19.335], [6.635, 8.347, 23.026], [7.735, 7.827, 15.952], [5.047, 0.298, 19.752], [4.879, 4.392, 23.4], [8.38, 4.394, 23.401], [5.462, 3.269, 16.208], [6.634, 1.625, 21.64], [8.205, 5.398, 19.778], [8.386, 7.201, 23.452], [4.884, 0.511, 21.926], [7.136, 2.562, 18.224], [9.811, 6.368, 17.912], [3.133, 4.348, 21.441], [3.208, 4.512, 19.304], [6.419, 4.336, 19.266], [1.382, 0.512, 21.924], [4.492, 7.944, 15.931], [4.883, 5.762, 21.927], [4.883, 9.642, 23.4], [8.382, 0.513, 21.926], [6.633, 4.347, 21.443], [2.288, 2.735, 18.845], [3.825, 1.356, 18.613], [1.382, 9.642, 23.397], [10.134, 10.427, 17.606], [1.292, 5.428, 19.675], [3.134, 9.596, 21.442], [10.134, 3.098, 23.027], [9.092, 0.388, 15.951], [1.383, 5.762, 21.927], [1.382, 7.202, 23.452], [5.089, 0.734, 10.803], [7.555, 9.925, 14.736], [5.869, 3.797, 13.402], [7.535, 1.848, 15.462], [4.742, 3.071, 18.979], [3.075, 7.674, 15.053], [6.546, 5.531, 17.762], [3.975, 5.154, 14.907], [1.737, 6.86, 15.713], [6.473, 1.95, 16.833], [8.731, 4.203, 17.108], [0.794, 9.374, 14.223], [4.664, 3.736, 14.705], [8.49, 0.323, 19.853], [2.14, 7.459, 12.433], [7.582, 0.921, 13.926], [0.814, 8.274, 12.976], [3.49, 2.482, 14.402], [0.736, 4.496, 16.929], [3.107, 5.719, 17.822], [9.919, 3.874, 16.074], [4.86, 10.28, 14.778], [8.514, 8.602, 14.728]]}, "run_times": ["melt and quench of 2 cells with the learned potential PET-MAD, 64 runs (166 atoms): 1,975 to 5,824 s each on 4 vCPUs (AMD EPYC, Intel Xeon).", "r²SCAN relaxation, 127 runs (166 atoms): 112 to 1,187 s each on 16 vCPUs (AMD EPYC, Intel Xeon).", "HSE06 single point, 4 runs (166 atoms): 580 to 856 s each on 16 vCPUs (AMD EPYC, Intel Xeon)."]}